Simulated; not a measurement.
{"material": "amorphous SiO₂/largely crystalline HfO₂ with an oxide layer of 75% Ac and 25% Gd", "family": "dipole layers between amorphous silica and largely crystalline hafnia", "design": {"dopant": "Gd", "codopant": "Ac", "share": 75}, "added_cations_1e14_per_cm2": {"Ac": 5.44, "Gd": 1.81}, "method": "Learned potentials made this structure. NEP89 quenched the two films, and PET-MAD relaxed them, and then, with every mass set to 25 u, melted the middle of the stack at 5000 K, held it at 3200 K for 4.5 ps, cooled it to 1400 K in 9 ps and then to 100 K, and relaxed it. r²SCAN in VASP at 420 eV (PAW, Γ point, dipole correction) then relaxed it for up to 12 steps, towards 0.12 eV/Å. Atoms tagged 0 stayed where the potentials put them, and those tagged 2 moved as one body. A threshold shift is the vacuum step of a blank, which is the same stack with a layer of HfO₂, less this stack's. The learned potential is poor for open 4f shells, so it melted Y in place of Gd, and only the DFT relaxation tells the two apart. There Gd is trivalent, with its 4f electrons held in the core, so their levels are left out of the gap. Our DFT code has no PAW file of Eu, Gd or Yb with 4f in the core, so VASP calculated these cells. The undoped ones are our DFT code's.", "check_against_measurements": "This method missed its check: for six elements, differences between mean shifts were 0.32 V off, where 0.25 was allowed and predicting no change gives 0.44. That supports a large change's direction, and not its size. The other quantities are unchecked. No measured shift was compared for Ac. Measured with Gd alone, in other stacks: about −0.35 V from a cap of unknown dose, though +0.11 V without the gate's silicon overlayer (Caraveo-Frescas et al., Applied Physics Letters, 2012).", "limits": "There is no silicon channel, gate metal or fixed charge, and the layer was put at the interface by hand. The potentials have no explicit long-range electrostatics. PET-MAD's energies favour large dipoles more than r²SCAN's do, so it probably exaggerates differences between layers. The slab's free faces can set its gap. The melt's height is fixed by an assumed volume for each oxide, which the added thickness mostly repeats.", "note": "This is one small glass. Its step scatters from glass to glass by 0.6 to 1.2 V, depending on the layer, so only the mean of many is a prediction. A state's shares are of its weight inside VASP's PAW spheres, and another division would give other shares.", "zero_of_the_shifts": "The blank only adds HfO₂ to HfO₂, which should shift nothing, yet its vacuum step lies 0.26 ± 0.05 V from that of the stack with no layer, for an unknown cause. So the zero of these shifts is unsure by about that much, and those from the blank were mostly more negative than the measured ones.", "threshold_shift_of_all_cells_V": {"mean": -0.62, "standard_error": 0.065, "cells": 128, "mean_from_the_stack_with_no_layer": -0.355}, "r2SCAN": {"vacuum_step_hafnia_less_silica_eV": -0.377, "slab_gap_eV": 4.071, "highest_filled_state_shares": {"O": 0.91, "Si": 0.0, "Hf": 0.07, "Gd": 0.0, "Ac": 0.01}, "lowest_empty_state_shares": {"O": 0.36, "Si": 0.09, "Hf": 0.19, "Gd": 0.14, "Ac": 0.22}, "threshold_shift_V": -0.591, "largest_force_left_eV_per_angstrom": 0.14, "dopants": {"Ac": {"effective_coordination_number": 5.67, "oxygen_bond_angstrom": 2.532, "share_of_its_oxygens_on_Si": 0.35, "share_of_its_oxygens_on_Hf": 0.62}, "Gd": {"effective_coordination_number": 4.87, "oxygen_bond_angstrom": 2.26, "share_of_its_oxygens_on_Si": 0.33, "share_of_its_oxygens_on_Hf": 0.56}}, "Si_O_Si_bridges": 43, "oxygens_on_one_Si": 10, "O_O_bonds": 0}, "structure_from_the_learned_potentials": {"cell_angstrom": [10.5, 10.5, 30.0], "elements": "O O O Si O O Si O O Si Si Si O O Si Si O Si O Si O Si Si Si O O Si O Si O O O Si Si O O Si O O Si O O Si O O O O O O O O O O Si O Si Si O O Si O O O O O O O O Si O O O O Hf Hf O O O O O O O O Hf Hf O O Hf O O O Hf O O O O Hf Hf O O O O Hf O Hf O O O Hf O Hf Hf O O O O O Hf Hf Hf O O O Hf Hf O O Hf O Hf O O O Hf O Hf O O O O Hf O Hf O O O Gd O O Ac O O O Ac O O O Gd Ac Ac O Ac Ac O", "tags": "01101111001111000100001000001101110101111011110100001100111001111000101021211221222121121211111111222211122221221211122112212211122222112112221111111111111111111111", "positions_angstrom": [[9.99, 1.163, 5.42], [7.601, 0.394, 13.639], [2.716, 0.881, 11.427], [6.334, 0.602, 7.21], [10.156, 8.604, 9.446], [2.349, 3.314, 13.804], [0.821, 2.922, 13.431], [0.767, 9.44, 11.771], [8.33, 4.993, 7.913], [7.31, 4.896, 9.177], [1.235, 2.738, 8.738], [4.346, 8.511, 9.9], [8.977, 10.4, 11.289], [0.673, 3.29, 10.134], [10.016, 8.405, 7.801], [2.273, 7.023, 7.03], [2.165, 5.665, 6.132], [8.582, 6.315, 11.155], [5.89, 4.426, 8.496], [10.462, 2.546, 6.209], [2.137, 4.033, 8.201], [7.879, 7.685, 5.987], [7.557, 3.774, 11.966], [8.198, 4.75, 6.296], [9.816, 9.944, 7.3], [5.176, 10.099, 6.658], [4.969, 8.501, 6.88], [7.59, 0.715, 6.192], [8.01, 0.897, 12.162], [8.139, 5.292, 12.355], [8.616, 7.689, 7.424], [4.691, 1.006, 9.62], [0.526, 4.662, 10.967], [9.87, 9.07, 10.984], [2.608, 6.528, 8.555], [7.579, 3.76, 10.324], [9.007, 10.452, 5.975], [0.298, 4.119, 12.461], [6.15, 3.654, 12.72], [6.071, 0.215, 9.969], [3.896, 7.186, 10.696], [3.49, 7.952, 6.436], [1.672, 0.149, 12.453], [9.053, 7.792, 11.651], [6.729, 1.032, 11.174], [2.258, 6.373, 15.409], [8.546, 9.016, 5.223], [9.833, 5.583, 10.421], [6.987, 0.029, 8.575], [0.841, 7.789, 7.079], [8.214, 6.169, 5.453], [1.482, 3.083, 5.848], [3.982, 4.653, 10.292], [3.906, 6.36, 15.326], [6.249, 7.796, 6.142], [5.566, 3.624, 7.097], [3.093, 5.917, 9.962], [7.387, 6.31, 10.027], [2.181, 1.44, 8.921], [2.477, 4.132, 6.617], [10.492, 2.224, 7.792], [8.504, 2.468, 12.388], [5.543, 9.315, 10.693], [3.06, 9.496, 9.682], [2.521, 10.019, 13.653], [5.664, 2.043, 7.41], [4.088, 3.887, 6.469], [4.992, 8.235, 8.469], [3.148, 0.608, 9.888], [6.736, 4.058, 6.049], [1.804, 5.666, 10.973], [9.41, 3.754, 5.866], [3.634, 0.424, 22.763], [6.256, 0.131, 20.152], [2.222, 5.68, 23.248], [9.683, 2.296, 17.528], [2.344, 9.097, 21.115], [8.843, 2.182, 24.728], [8.845, 9.178, 24.729], [0.083, 5.866, 20.944], [1.107, 0.431, 22.963], [6.358, 3.932, 22.963], [0.785, 9.181, 24.775], [3.671, 0.934, 17.148], [10.139, 0.43, 24.355], [3.208, 8.047, 18.885], [1.196, 3.687, 19.117], [2.223, 9.18, 23.248], [7.86, 0.377, 18.827], [8.844, 5.682, 24.73], [9.747, 9.988, 15.672], [10.306, 3.97, 20.653], [2.361, 2.077, 21.152], [5.095, 10.473, 18.339], [7.58, 1.69, 20.835], [3.867, 2.976, 17.634], [3.891, 7.411, 20.698], [7.947, 2.521, 18.531], [8.886, 7.425, 22.771], [3.593, 9.178, 24.721], [8.887, 0.426, 22.772], [0.784, 2.181, 24.776], [9.194, 0.216, 20.62], [2.674, 5.852, 21.105], [1.311, 8.972, 19.204], [6.359, 0.433, 22.963], [3.633, 3.928, 22.765], [1.105, 3.93, 22.96], [4.886, 7.43, 24.35], [10.314, 8.901, 20.646], [7.474, 9.182, 23.256], [2.221, 2.182, 23.248], [4.887, 9.342, 20.849], [6.032, 2.181, 24.776], [7.612, 5.949, 21.13], [6.493, 4.062, 18.276], [8.75, 4.123, 19.496], [4.886, 0.43, 24.348], [10.139, 3.93, 24.354], [0.777, 1.717, 18.575], [4.927, 1.623, 20.392], [1.108, 7.43, 22.962], [6.36, 7.432, 22.965], [6.974, 5.835, 19.264], [4.886, 3.93, 24.349], [6.033, 5.68, 24.777], [10.339, 10.421, 18.784], [4.9, 8.477, 17.572], [4.715, 1.426, 15.534], [7.473, 2.182, 23.255], [3.591, 2.179, 24.718], [3.593, 5.682, 24.72], [0.786, 5.679, 24.775], [10.138, 7.43, 24.354], [2.372, 0.294, 18.931], [9.246, 7.212, 20.771], [3.635, 7.426, 22.763], [10.259, 1.908, 20.455], [7.688, 9.319, 21.066], [8.884, 3.929, 22.772], [7.474, 5.681, 23.257], [6.033, 9.183, 24.776], [3.385, 0.391, 20.745], [6.372, 7.751, 18.647], [0.577, 8.121, 17.603], [6.264, 9.042, 16.125], [5.558, 3.365, 16.318], [4.416, 7.188, 14.046], [1.758, 1.604, 16.767], [4.097, 4.703, 12.624], [7.342, 2.167, 16.581], [3.442, 9.534, 16.317], [5.116, 5.935, 20.075], [3.757, 3.895, 20.17], [8.703, 6.91, 18.865], [4.253, 4.735, 15.157], [0.658, 1.359, 12.937], [8.994, 1.451, 15.306], [1.329, 8.72, 15.428], [1.869, 3.994, 16.193], [4.55, 6.679, 16.754], [8.471, 8.927, 17.427], [5.164, 9.847, 14.245], [10.475, 3.038, 14.813]]}, "structure_after_r2SCAN": {"cell_angstrom": [10.5, 10.5, 30.0], "elements": "O O O Si O O Si O O Si Si Si O O Si Si O Si O Si O Si Si Si O O Si O Si O O O Si Si O O Si O O Si O O Si O O O O O O O O O O Si O Si Si O O Si O O O O O O O O Si O O O O Hf Hf O O O O O O O O Hf Hf O O Hf O O O Hf O O O O Hf Hf O O O O Hf O Hf O O O Hf O Hf Hf O O O O O Hf Hf Hf O O O Hf Hf O O Hf O Hf O O O Hf O Hf O O O O Hf O Hf O O O Gd O O Ac O O O Ac O O O Gd Ac Ac O Ac Ac O", "tags": "01101111001111000100001000001101110101111011110100001100111001111000101021211221222121121211111111222211122221221211122112212211122222112112221111111111111111111111", "positions_angstrom": [[9.99, 1.163, 5.42], [7.931, 0.255, 13.562], [2.616, 0.908, 11.362], [6.334, 0.602, 7.21], [10.212, 8.529, 9.422], [2.499, 3.038, 13.76], [0.944, 2.776, 13.477], [0.852, 9.329, 11.759], [8.33, 4.993, 7.913], [7.31, 4.896, 9.177], [1.263, 2.718, 8.729], [4.351, 8.524, 9.9], [9.108, 10.36, 11.136], [0.744, 3.21, 10.156], [10.016, 8.405, 7.801], [2.273, 7.023, 7.03], [2.165, 5.665, 6.132], [8.664, 6.247, 11.154], [5.89, 4.426, 8.496], [10.462, 2.546, 6.209], [2.137, 4.033, 8.201], [7.879, 7.685, 5.987], [7.68, 3.682, 11.942], [8.198, 4.75, 6.296], [9.816, 9.944, 7.3], [5.176, 10.099, 6.658], [4.969, 8.501, 6.88], [7.59, 0.715, 6.192], [8.204, 0.84, 12.092], [8.223, 5.217, 12.346], [8.616, 7.689, 7.424], [4.734, 1.047, 9.712], [0.606, 4.569, 11.02], [9.964, 8.996, 10.964], [2.608, 6.528, 8.555], [7.59, 3.743, 10.294], [9.007, 10.452, 5.975], [0.433, 3.997, 12.511], [6.339, 3.458, 12.766], [6.109, 0.214, 10.0], [3.867, 7.23, 10.7], [3.49, 7.952, 6.436], [1.759, 0.032, 12.459], [9.138, 7.727, 11.639], [6.844, 0.958, 11.195], [2.583, 5.921, 15.577], [8.546, 9.016, 5.223], [9.905, 5.475, 10.446], [6.987, 0.029, 8.575], [0.841, 7.789, 7.079], [8.214, 6.169, 5.453], [1.482, 3.083, 5.848], [4.041, 4.687, 10.234], [4.209, 5.85, 15.348], [6.249, 7.796, 6.142], [5.566, 3.624, 7.097], [3.11, 5.932, 9.982], [7.456, 6.294, 10.034], [2.259, 1.447, 8.823], [2.477, 4.132, 6.617], [10.492, 2.224, 7.792], [8.701, 2.408, 12.224], [5.563, 9.305, 10.689], [3.101, 9.534, 9.629], [2.736, 9.835, 13.515], [5.664, 2.043, 7.41], [4.088, 3.887, 6.469], [4.992, 8.235, 8.469], [3.17, 0.637, 9.87], [6.736, 4.058, 6.049], [1.848, 5.612, 11.0], [9.41, 3.754, 5.866], [4.124, -0.174, 22.658], [6.719, -0.479, 20.072], [2.711, 5.082, 23.143], [10.112, 1.745, 17.502], [2.803, 8.526, 21.019], [9.332, 1.584, 24.622], [9.334, 8.58, 24.624], [0.515, 5.284, 20.846], [1.596, -0.167, 22.858], [6.847, 3.334, 22.858], [1.274, 8.583, 24.67], [4.07, 0.411, 17.084], [10.628, -0.168, 24.25], [3.641, 7.502, 18.778], [1.624, 3.115, 19.047], [2.712, 8.582, 23.143], [8.292, -0.166, 18.749], [9.333, 5.084, 24.625], [10.144, 9.487, 15.544], [10.75, 3.386, 20.593], [2.851, 1.476, 21.059], [5.479, 9.921, 18.28], [8.052, 1.076, 20.798], [4.286, 2.418, 17.606], [4.308, 6.852, 20.595], [8.359, 1.975, 18.457], [9.376, 6.827, 22.665], [4.082, 8.58, 24.616], [9.376, -0.172, 22.667], [1.274, 1.583, 24.671], [9.653, -0.359, 20.527], [3.124, 5.277, 21.015], [1.753, 8.417, 19.084], [6.848, -0.165, 22.857], [4.123, 3.33, 22.66], [1.595, 3.332, 22.855], [5.376, 6.832, 24.245], [10.772, 8.298, 20.522], [7.964, 8.583, 23.15], [2.71, 1.583, 23.142], [5.348, 8.742, 20.76], [6.522, 1.583, 24.671], [8.06, 5.377, 21.036], [6.902, 3.541, 18.253], [9.2, 3.515, 19.443], [5.375, -0.169, 24.243], [10.628, 3.332, 24.249], [1.21, 1.143, 18.539], [5.415, 1.014, 20.335], [1.597, 6.832, 22.857], [6.849, 6.834, 22.86], [7.392, 5.315, 19.183], [5.376, 3.332, 24.244], [6.522, 5.082, 24.672], [10.773, 9.876, 18.727], [5.355, 7.965, 17.46], [5.138, 0.932, 15.499], [7.962, 1.584, 23.15], [4.081, 1.58, 24.613], [4.083, 5.084, 24.614], [1.276, 5.081, 24.669], [10.628, 6.832, 24.249], [2.806, -0.261, 18.848], [9.691, 6.633, 20.664], [4.125, 6.828, 22.658], [10.731, 1.324, 20.429], [8.171, 8.722, 20.987], [9.373, 3.331, 22.667], [7.963, 5.083, 23.152], [6.522, 8.585, 24.671], [3.86, -0.202, 20.643], [6.817, 7.265, 18.568], [0.988, 7.655, 17.472], [6.685, 8.52, 16.014], [5.937, 2.908, 16.236], [4.578, 6.673, 14.001], [2.158, 1.061, 16.711], [4.215, 4.417, 12.595], [7.765, 1.707, 16.53], [3.908, 9.036, 16.187], [5.56, 5.423, 19.994], [4.273, 3.305, 20.089], [9.143, 6.305, 18.768], [4.466, 4.224, 15.138], [0.695, 1.172, 13.058], [9.444, 1.017, 15.272], [1.742, 8.291, 15.25], [2.153, 3.557, 16.317], [5.069, 6.149, 16.665], [8.934, 8.35, 17.327], [5.554, 9.429, 14.192], [10.655, 2.904, 14.884]]}, "run_times": ["melt and quench of 2 cells with the learned potential PET-MAD, 64 runs (164 atoms): 2,941 to 5,178 s each on 4 vCPUs (AMD EPYC, Intel Xeon).", "r²SCAN relaxation in VASP, 128 runs (164 atoms): 1,108 to 4,688 s each on 16 vCPUs (AMD EPYC, Intel Xeon).", "HSE06 single point in VASP, 4 runs (164 atoms): 1,620 to 2,258 s each on 16 vCPUs (AMD EPYC, Intel Xeon)."]}